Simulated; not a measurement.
{"formula": "TiH", "space_group": "P4_2/mmc", "property": "shifts of the vibrations at Γ with pressure", "method": {"name": "harmonic modes at Γ, from force constants by perturbation theory in r²SCAN, in cells with 2% less and more volume, with the shape and atoms relaxed", "program": "The DFT code, with our own scripts for the modes and their slopes", "known_error": "In our only test on a metal, Sb, the slope was nearly twice the measured one, while in 14 insulators without moments, half of 62 measured slopes, all under 10 cm⁻¹ per GPa, were met within 0.4."}, "notes": ["A Grüneisen parameter is −d ln ν/d ln V, and a slope is that times the frequency over the bulk modulus, both at zero pressure and 0 K.", "In our tests on 20 non-magnetic metals in r²SCAN, 1.5 times the k-points along each axis changed the highest line's Grüneisen parameter by 3% or less in 18, and by 10 and 14% in the other two.", "In our tests, two codes' Grüneisen parameters differed by up to 0.15 for lines above 170 cm⁻¹, and mostly by up to 0.4 for those from 90 to 150, and none under 90 was compared.", "The k-points can move a metal's low modes far: in our tests a denser mesh raised one by half in one metal, and made a large imaginary one real in another."], "caution": "Some of these results are doubtful; see the notes after them.", "values": {"highest_mode_slope_cm-1_per_GPa": 11.5, "highest_mode_gruneisen_parameter": 1.08, "least_gruneisen_parameter_of_modes_from_50_cm-1": 0.94, "modes": [{"frequency_cm-1": 206, "symmetry": "Eu", "allowed_in": "infrared", "gruneisen_parameter": 0.94, "slope_cm-1_per_GPa": 1.4, "kinetic_energy_and_motion": "Ti 99%"}, {"frequency_cm-1": 228, "symmetry": "B2u", "allowed_in": "neither Raman nor infrared", "gruneisen_parameter": 1.86, "slope_cm-1_per_GPa": 3.1, "kinetic_energy_and_motion": "Ti 100%"}, {"frequency_cm-1": 1307, "symmetry": "Eu", "allowed_in": "infrared", "gruneisen_parameter": 1.04, "slope_cm-1_per_GPa": 10.0, "kinetic_energy_and_motion": "H 97%; stretches Ti–H"}, {"frequency_cm-1": 1329, "symmetry": "A2u", "allowed_in": "infrared", "gruneisen_parameter": 1.26, "slope_cm-1_per_GPa": 12.3, "kinetic_energy_and_motion": "H 98%; stretches Ti–H"}, {"frequency_cm-1": 1335, "symmetry": "Eg", "allowed_in": "Raman", "gruneisen_parameter": 1.02, "slope_cm-1_per_GPa": 10.0, "kinetic_energy_and_motion": "H 100%; stretches Ti–H"}, {"frequency_cm-1": 1445, "symmetry": "B1g", "allowed_in": "Raman", "gruneisen_parameter": 1.08, "slope_cm-1_per_GPa": 11.5, "kinetic_energy_and_motion": "H 100%; stretches Ti–H"}], "bulk_modulus_GPa": 136, "percent_change_of_axes_for_1_percent_of_volume": {"a": 0.37, "c": 0.26}}, "structure": {"cell": {"a": 2.947, "c": 4.559}, "sites": [["Ti", "2c", 0, 0.5, 0], ["H", "2e", 0, 0, 0.25]], "relaxed_in": "r²SCAN", "starting_structure": "a calculated one from the Materials Project"}, "ground_state": {"method": "r²SCAN", "program": "dft", "energy_above_hull_meV_per_atom": 0, "magnetic_order": "none"}, "notes_on_the_results": {"notes": ["If it's really a metal, free electrons largely hide the infrared lines.", "A separate calculation of its harmonic spectrum, by frozen waves, found no imaginary mode at its own wavevectors."]}, "run_times": {"this_property": ["r²SCAN relaxation in a fixed cell, 5 runs (4 atoms, 5,120 k-points, 1 step): 5 to 8 s each on 16 vCPUs (Intel Xeon), summing to 30 s.", "r²SCAN DFPT Γ-point phonons with their ground state, 3 runs (4 atoms, 4,840 k-points): 2.0 to 3.7 min each on 16 vCPUs (Intel Xeon), summing to 8.0 min.", "Together these used 2.3 vCPU-hours."]}}